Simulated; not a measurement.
{"formula": "CeThNi2Ge2", "space_group": "P-3m1", "property": "relaxed structure and formation energy", "method": {"name": "r²SCAN", "program": "our DFT code", "known_error": "On alloys and other crystals with few anions or none in our tests, it missed measured formation enthalpies by 0.05 eV per atom and volumes by 1.5% on average. Its competing phases and elements may have used any of our builds. Put on one zero, their energies agreed within 0.13 meV per atom in nine of ten, but about one magnetic run in fifty ended in another state."}, "notes": ["A learned potential took the relaxation's first steps, and DFT finished it. No distortion of lower symmetry was looked for, except any that an order of spins or orbitals brings, so the crystal may be unstable against one.", "The values with spin–orbit coupling rest on a further run, with no atom moved and the spins started along c. All the others leave it out. In our tests on ThN and ThTe, the coupling raised the formation energy by 0.01 eV per atom in our DFT code, but by 0.06 and 0.03 in VASP.", "The hull is built from a list of measured and predicted phases of these elements, in the same method. Most of those were relaxed by a learned potential and then loosely by DFT, which in a few left the potential's cell as it was.", "In our tests the cohesive energies of 22 transition metals missed by 0.4 eV per atom on average, and a compound carries its elements' errors in proportion.", "In our tests the cohesive energies of Th to Cm missed by up to 1 eV per atom.", "The states at the Fermi level are averaged over about 0.1 eV.", "Our list of phases has no other structure of this formula, so none was compared.", "r²SCAN leaves the 4f electron of trivalent Ce at the Fermi level, which can make an insulator a metal. A partly filled 4f shell has several states in r²SCAN, and a calculation can end in one that is up to 0.1 eV per atom above the lowest.", "Thorium has no stable isotope, so this crystal is radioactive.", "r²SCAN can give a metal moments that are too large, or that the real one lacks, and can choose the wrong order.", "The moment on Ce is the spin alone, without the orbital moment, which opposes the spin and is usually larger."], "caution": "Some of these results are doubtful; see the notes after them.", "values": {"formation_energy_eV_per_atom": -0.78, "energy_above_hull_meV_per_atom": 0, "cohesive_energy_eV_per_atom": 5.28, "band_gap_eV": 0.0, "states_at_fermi_level_per_eV_per_atom": 0.49, "unenhanced_sommerfeld_coefficient_mJ_per_K2_per_mol_of_atoms": 1.14, "density_g_per_cm3": 8.92, "volume_Å3_per_atom": 19.69, "magnetic_order": "antiferromagnetic", "kind_of_order_is_decided_in_this_method": false, "net_moment_μB_per_formula_unit": 0.0, "formation_energy_with_spin_orbit_eV_per_atom": -0.787, "band_gap_with_spin_orbit_eV": 0.0, "states_at_fermi_level_with_spin_orbit_per_eV_per_atom": 0.52, "dimensions_of_bonding": 3, "is_polar": false, "nearest_neighbours_Å": {"Ni–Ge": 2.42, "Ce–Ge": 3.07, "Th–Ni": 3.09}, "neighbours": {"Ce": "6 Ge at 3.07 Å, 6 Ni at 3.12 Å and 2 Th at 3.90 Å", "Th": "6 Ni at 3.09 Å, 6 Ge at 3.14 Å and 2 Ce at 3.90 Å", "Ni": "3 Ge at 2.42 Å, 3 Th at 3.09 Å and 3 Ce at 3.12 Å", "Ge": "3 Ni at 2.42 Å, 3 Ce at 3.07 Å and 3 Th at 3.14 Å"}, "lowest_mixture_of_other_formulas": [{"formula": "ThNiGe", "space_group": "P6_3/mmc", "share_of_atoms": 0.5, "formation_energy_eV_per_atom": -0.808, "structure_is_by_analogy": true}, {"formula": "CeNiGe", "space_group": "P6_3/mmc", "share_of_atoms": 0.5, "formation_energy_eV_per_atom": -0.75, "structure_is_from": "the Materials Project"}], "energy_above_that_mixture_meV_per_atom": -2}, "structure": {"cell": {"a": 4.181, "c": 7.803}, "sites": [["Ce", "1a", 0, 0, 0], ["Th", "1b", 0, 0, 0.5], ["Ni", "2d", "1/3", "2/3", 0.2535], ["Ge", "2d", "1/3", "2/3", 0.7566]], "relaxed_in": "r²SCAN", "before_relaxation": {"source": "a calculated one from the Alexandria database", "space_group": "P-3m1", "cell": {"a": 4.208, "c": 7.731}, "sites": [["Ce", "1a", 0, 0, 0], ["Th", "1b", 0, 0, 0.5], ["Ni", "2d", "1/3", "2/3", 0.2512], ["Ge", "2d", "1/3", "2/3", 0.7594]]}}, "notes_on_the_results": {"notes": ["The formation energy is relative to fcc Ce, fcc Th, ferromagnetic fcc Ni and diamond Ge.", "The magnetic order is undecided, since the lowest states are too close to rank with confidence."]}, "run_times": {"relaxation_and_ground_state": ["The learned potential PET-OMat, first guess at the structure, which DFT may not use (6 atoms): 13 s on 4 vCPUs (AMD EPYC).", "Our DFT code, r²SCAN single point, 8 runs: from 13 s (6 atoms, 375 k-points, light settings) to 91 s (12 atoms, 225 k-points, spin-polarised, light settings) on 4 vCPUs (Intel Xeon), summing to 4.7 min.", "Our DFT code, r²SCAN single point, 5 runs (spin-polarised): from 25 s (12 atoms, 250 k-points, light settings) to 99 s (24 atoms, 144 k-points, light settings) on 16 vCPUs (Intel Xeon), summing to 5.3 min.", "Our DFT code, r²SCAN relaxation (6 atoms, 375 k-points, spin-polarised, 6 steps): 13 s on 16 vCPUs (AMD EPYC).", "Our DFT code, r²SCAN single point with band energies (12 atoms, 486 k-points, bands at 288 k-points, spin-polarised): 69 s on 16 vCPUs (Intel Xeon).", "Our DFT code, r²SCAN single point with density of states (12 atoms, 105 k-points, 840-point k-mesh for the density of states, spin-polarised): 37 s on 16 vCPUs (Intel Xeon).", "Our DFT code, r²SCAN+SOC single point with density of states (12 atoms, 105 k-points, 840-point k-mesh for the density of states): 2.3 min on 16 vCPUs (Intel Xeon).", "Together these used 2.9 vCPU-hours."]}}